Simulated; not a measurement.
{"formula": "Li2CuHgF8", "space_group": "C2/m", "property": "orbital make-up of the electronic states", "method": {"name": "r²SCAN, with Löwdin's projections of the states", "program": "our DFT code", "known_error": "In our tests on 61 crystals, our DFT code and VASP agreed within 0.05 eV on a centre and 1 point on a share nine times in ten, but another choice of orbitals often changes a share by 10 to 60% of itself, and typically moves a centre by 0.1 eV, or by 0.3 for an early metal's d and 0.7 for a metal's p."}, "notes": ["Our DFT code projects the states on free atoms' orbitals, made orthogonal by Löwdin's method, and our own script averages over energy, so counts and shares are approximate.", "A shell's centre is the mean energy of the middle 80% of its filled states, over all its element's atoms, and its marks are the means around their 10% and 90% points. Its count includes its share of the bonds, so a formally empty shell has one too.", "What a shell has below the lowest energy that is counted, as in the 2s bands of N, O and F, is left out, so its count can be short.", "Energies are from the valence-band top, and states are counted down to −12 eV, or −17 for Hg 5d. A shell may have gaps between its marks, so its centre is a mean and needn't be a level. Weight in a distant band can pull a mark far out, and the centre too.", "The shares of the highest filled and the lowest empty state are means over any states that are degenerate with them. Those within 0.3 eV can differ, since a flatter band nearby can outweigh that state.", "The rest of the states lies in shells that aren't named, such as most elements' outer s, or in no orbital, as between the atoms. Most metals' empty p shells aren't projected on, so their neighbours' counts and shares take in part of that weight.", "These states are calculated without spin–orbit coupling, which would split Hg 5d.", "The remaining notes are on the crystal's structure and ground state.", "r²SCAN can choose the wrong magnetic order, or give one to a crystal that really has none."], "structure": {"cell": {"a": 6.586, "b": 6.391, "c": 6.734, "beta": 96.4}, "sites": [["Li", "4i", 0.4976, 0, 0.2369], ["Cu", "2a", 0, 0, 0], ["Hg", "2c", 0, 0, 0.5], ["F", "4g", 0, 0.2795, 0], ["F", "4h", 0, 0.3191, 0.5], ["F", "4i", 0.1995, 0, 0.2022], ["F", "4i", 0.2079, 0, 0.7533]], "relaxed_in": "r²SCAN", "starting_structure": "a calculated one from the Alexandria database"}, "values": {"filled_shells": {"Cu 3d": {"electrons_per_atom": 8.8, "centre_eV": -2.95, "lower_mark_eV": -5.4, "upper_mark_eV": -0.7}, "Hg 5d": {"electrons_per_atom": 9.5, "centre_eV": -5.27, "lower_mark_eV": -6.6, "upper_mark_eV": -1.9}, "F 2p": {"electrons_per_atom": 5.6, "centre_eV": -2.79, "lower_mark_eV": -5.3, "upper_mark_eV": -1.3}}, "shares_within_0.3_eV_of_the_valence_band_top_percent": {"F 2p": 64, "Hg 5d": 29, "Cu 3d": 5, "the rest": 2}, "shares_within_0.3_eV_of_the_conduction_band_bottom_percent": {"F 2p": 54, "Cu 3d": 29, "Hg 5d": 14, "the rest": 3}, "shares_of_the_highest_filled_state_percent": {"F 2p": 65, "Hg 5d": 26, "Cu 3d": 7, "the rest": 1}, "shares_of_the_lowest_empty_state_percent": {"F 2p": 58, "Hg 5d": 23, "Cu 3d": 16, "the rest": 3}}, "ground_state": {"method": "r²SCAN", "program": "our DFT code", "energy_above_hull_meV_per_atom": 53, "magnetic_order": "antiferromagnetic"}, "notes_on_the_results": {"notes": ["The remaining notes are on the crystal's structure and ground state.", "At its size, the gap in r²SCAN is typically 20 to 40% too narrow, by our tests, and can be under half the real one."]}, "run_times": {"this_property": ["Our DFT code, r²SCAN single point with density of states (24 atoms, 144 k-points, 648-point k-mesh for the density of states, spin-polarised): 3.8 min on 16 vCPUs (Intel Xeon)."]}}